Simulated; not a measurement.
{"material": "perovskite SrTiO₃ with 3 Ba for Sr in 4 formula units, in the lowest arrangement found, as a (110) film at −2% biaxial strain", "wanted": "its permittivity, soft modes and gap, as a capacitor's dielectric", "series": ["perovskite SrTiO₃ with 3 Ba for Sr in 4 formula units, in the lowest arrangement found, as a (hkl) film at −2% biaxial strain: the film's plane changes", "perovskite SrTiO₃ with n times 1 Ba for Sr, in the lowest arrangement found, as a (110) film at −2% biaxial strain: the share changes", "perovskite SrTiO₃ with 3 Ba for Sr in 4 formula units, in the lowest arrangement found, as a (110) film under biaxial strain: the strain changes"], "method": "Plane-wave PAW DFT in VASP 6.6.1 (a patched build, r10), at 0 K and without spin, in a neutral periodic cell, SrBa₃Ti₄O₁₂. It has a cutoff of 600 eV, mostly the GW potentials, a correction for Pulay stress, and 16 k-points, moved a quarter of a step off Γ. The learned potential PET-MAD searched for distortions from 33 shaken starts, and PBEsol relaxed its lowest 2 minima and went on from the lowest. Each functional relaxed the atoms and the lattice itself, and went on downhill wherever a vibration at Γ was unstable, alone or with a strain, whose stiffness was taken from the learned potential. So only distortions with this cell's period were tried. The film is a bulk cell with no surfaces, which can stretch and shear out of its plane. Its strain is counted from the stress-free cell's lattice in the same functional, made cubic at its own volume, and is positive in tension. Force constants are by central differences: along all 57 directions in PBEsol, and along the soft and polar ones (10 in r²SCAN+rVV10 and 13 in the LDA) in the others, with PBEsol's between the rest. Optical permittivities and Born charges are by perturbation theory, which VASP doesn't have for meta-GGAs. So each permittivity that is labelled r²SCAN+rVV10 has that functional's structure and forces, but PBEsol's optical part and Born charges on that structure. For fields of 1 MV/cm, the atoms are relaxed at fixed strain under the field's forces on their zero-field Born charges, with the symmetry that the field leaves. Gaps are on a finer mesh through Γ. A hybrid's is for the r²SCAN+rVV10 structure, as PBEsol's gap there plus the hybrid's change from it on a coarse mesh. The dielectric-dependent hybrid is PBE0 with its share of exact exchange set to 1 over PBEsol's mean optical permittivity there.", "definitions": "Permittivities are relative and at fixed strain, for one domain with classical ions at 0 K, and have no part from moving walls, hopping defects or carriers. a, b and c are the conventional axes of the ideal perovskite structure, as this cell deforms them. Where it shears them, values along a, b and c are along the three perpendicular directions that lie nearest to them. A mean is a third of the trace. A numerical range is for every force constant being 0.1 eV/Å² stiffer or softer, and a permittivity is given as over a value where a direction that carries a dipole is too flat to resolve. The permittivity between two fields is the change in electric displacement over the change in field, each applied to the relaxed cell. An axis's soft mode is the lowest transverse vibration that gives at least a tenth of the ions' permittivity along it, or else the one that gives most. Where several give about a tenth, a slight change in the forces can change which that is. Even with no strain, a film's plane can split equal vibrations, and so their share. A negative frequency is an imaginary one. A polar distortion is one that allows a polarisation which the ions on their ideal sites wouldn't, and may be only a dopant's off-centring. Shifts are from the nearest ideal sites, less the anions' mean shift. Their polarisation has no part from the electrons, and includes that of the atoms that move around a dopant or vacancy, which isn't ferroelectricity. Space groups hold within 0.012 Å, and coordinations are Hoppe's effective ones. A cell's framework is the bonds of the cations on Ti's sites, up to 1.3 times each one's mean length. The cell counts as its phase while it keeps most of the ideal framework's bonds, gains few others, and keeps roughly its shape, so it may be tilted, distorted, or rebuilt around a dopant.", "known_errors": ["Against measurements, where the first method is judged by marks that were set beforehand. In these checks alone, a cell with any polar distortion counts as having a 1/ε of 0, since none of the measured crystals is ferroelectric.", "1/ε of titanates and KTaO₃ at room temperature, in r²SCAN+rVV10, PBEsol and the LDA: 5 values are off by a mean 46%, 61% and 32%, or with signs −43%, −61% and −12% (mark 20%). That misses. Scored again afterwards, with each polar cell's own permittivity: 5 values are off by a mean 36%, 42% and 32%, or with signs −33%, −41% and −12%.", "1/ε of rutile, titanates and BaZrO₃ under 50 K, in r²SCAN+rVV10, PBEsol and the LDA: 6 values are off by a mean 32%, 49% and 31%, or with signs −27%, −49% and −2.7% (mark 20%). That misses.", "1/ε between undoped oxides or their axes, in r²SCAN+rVV10, PBEsol and the LDA: 20 changes are off by 23%, 24% and 26% of their mean size (mark 50%); the sign is right in 20, 20 and 20 of 20 (mark 80%). That passes. Scored again afterwards, with each polar cell's own permittivity: 20 changes are off by 24%, 26% and 26% of their mean size; the sign is right in 20, 19 and 20 of 20.", "1/ε with doping or alloying, in rutile, perovskites and MgO, where Al in rutile has only a sign, in r²SCAN+rVV10, PBEsol and the LDA: 7 changes are off by 132%, 122% and 136% of their mean size (mark 50%); the sign is right in 8, 5 and 7 of 10 (mark 80%). That misses. Scored again afterwards, with each polar cell's own permittivity: 7 changes are off by 62%, 72% and 63% of their mean size; the sign is right in 8, 6 and 7 of 10.", "Whether a crystal, alloy or strained film is ferroelectric when cold, in r²SCAN+rVV10, PBEsol and the LDA: it's right in 17, 15 and 17 of 19 (mark 80%). That passes.", "Anatase's soft mode under strain, with no measurement on strained rutile, in r²SCAN+rVV10, PBEsol and the LDA: 3 changes are off by 113%, 121% and 62% of their mean size (mark 50%); the sign is right in 3, 3 and 3 of 3 (mark 100%). That misses.", "SrTiO₃'s permittivity between ±1 MV/cm at room temperature, from a fit that is probably extrapolated, and which of two directions in rutile a field lowers more, in r²SCAN+rVV10, PBEsol and the LDA: 1 value is off by 39%, 54% and 17%, or with signs 39%, 54% and 17% (mark 30%); the sign is right in 1, 1 and 1 of 1 (mark 100%). That misses.", "Undoped oxides' soft modes at room temperature, in r²SCAN+rVV10, PBEsol and the LDA: 11 values are off by a mean 17%, 27% and 15%, or with signs −14%, −27% and −9% (mark 15%). That misses.", "Lattice constants from rutile to RuO₂, IrO₂ and SnO₂, in r²SCAN+rVV10, PBEsol and the LDA: 6 changes are off by 10%, 17% and 16% of their mean size (mark 20%); the sign is right in 6, 6 and 6 of 6 (mark 100%). That passes.", "Undoped oxides' lattice constants at room temperature, in r²SCAN+rVV10, PBEsol and the LDA: 12 values are off by a mean 0.2%, 0.3% and 1.2%, or with signs −0.2%, −0.3% and −1.2% (mark 0.5%). That passes.", "Undoped oxides' optical permittivity, which for the first method is PBEsol's on its structure, in r²SCAN+rVV10, PBEsol and the LDA: 7 values are off by a mean 15%, 16% and 15%, or with signs 15%, 16% and 15% (mark 10%). That misses.", "Undoped oxides' gaps, mostly optical ones, in HSE06, the dielectric-dependent hybrid, r²SCAN+rVV10, PBEsol and the LDA: 18 values are off by a mean 8%, 6%, 29%, 42% and 40%, or with signs −2.6%, 3.0%, −29%, −42% and −40% (mark 10%); 11 changes are off by 38%, 20%, 38%, 48% and 43% of their mean size (mark 50%); the sign is right in 10, 11, 10, 9 and 10 of 11 (mark 80%). That passes.", "Undoped SrTiO₃ is slightly ferroelectric here in r²SCAN+rVV10 and PBEsol, but not in the LDA, so a change that undoes this can raise its permittivity. The real crystal isn't polar even when cold, because of its ions' quantum motion, which is left out here.", "A ferroelectric cell's permittivity is that of one frozen domain. So a dopant or strain that makes it more polar can lower it here, and yet raise it at room temperature, by bringing the Curie point nearer. No such permittivity has a check against measurements.", "A finer k-mesh moved a soft mode's force constant by up to 0.1 eV/Å² in rutile, anatase and SrTiO₃, which is about 3% of a permittivity of 100, and 30% of one of 1,000. Equivalent axes can differ by as much. Four cases were repeated whole on finer meshes, which moved their gaps by under 1%.", "In the first 63 repeats in Quantum ESPRESSO, with other potentials, PBEsol's 1/ε differed by a median 3%. Soft crystals differed more: KTaO₃'s permittivity was about 330 here and 2,500 there, and BaO's 109 and 75.", "A doped cell is one arrangement, and not an average over them. So the arrangement, and the cell's shape, can decide the sign of a change, and of a trend with the share.", "The learned potential slightly favours polar forms. Of the first 135 cells that were searched again from another seed, two ended lower, by 1 and 4 meV per formula unit. "], "doubts": ["Some of these results are doubtful; see the notes after them."], "static_permittivity_normal_to_the_film": {"r²SCAN+rVV10": 47.0, "PBEsol": 51.9, "LDA": 87.9}, "static_permittivity_along_a_b_c": {"r²SCAN+rVV10": [54.6, 54.6, 166], "PBEsol": [59.3, 59.3, 161], "LDA": [94.7, 94.7, 113]}, "mean_static_permittivity": {"r²SCAN+rVV10": 91.6, "PBEsol": 93.3, "LDA": 101}, "principal_static_permittivities": {"r²SCAN+rVV10": [47.0, 62.1, 166], "PBEsol": [51.9, 66.6, 161], "LDA": [87.9, 101, 113]}, "optical_permittivity_along_a_b_c": {"PBEsol on the r²SCAN+rVV10 structure": [6.04, 6.04, 6.4], "PBEsol": [6.06, 6.06, 6.41], "LDA": [6.29, 6.29, 6.55]}, "normal to the film": {"static_permittivity's_numerical_range": {"r²SCAN+rVV10": [46.2, 47.9], "PBEsol": [50.8, 53.0], "LDA": [85.1, 90.9]}, "permittivity_between_fields_of_±1_MV_per_cm": {"r²SCAN+rVV10": 48.6, "PBEsol": 53.9, "LDA": 333}, "polarisation_gained_in_each_field_uC_per_cm2": {"r²SCAN+rVV10": [4.77, 3.65], "PBEsol": [5.39, 3.98], "LDA": [52.71, 6.02]}, "energy_stored_in_each_field_J_per_cm3": {"r²SCAN+rVV10": [2.53, 1.74], "PBEsol": [2.88, 1.88], "LDA": [2.81, 2.78]}}, "soft_mode_along_a_b_c_per_cm": {"r²SCAN+rVV10": [191, 191, 114], "PBEsol": [180, 180, 108], "LDA": [164, 164, 141]}, "its_share_of_the_ions'_permittivity": {"r²SCAN+rVV10": [0.17, 0.17, 0.17], "PBEsol": [0.19, 0.19, 0.11], "LDA": [0.18, 0.18, 0.19]}, "the_cell's_lowest_and_highest_optical_vibration_per_cm": {"PBEsol": [100, 805]}, "gap_eV": {"r²SCAN+rVV10": 2.41, "PBEsol": 1.99, "LDA": 1.88, "HSE06": 3.51, "dielectric-dependent hybrid": 3.46}, "dielectric-dependent_hybrid's_share_of_exact_exchange": 0.162, "space_group": {"r²SCAN+rVV10": "Pmm2, with a polar distortion", "PBEsol": "Pmm2, with a polar distortion", "LDA": "Pmm2, with a polar distortion"}, "a_b_c_A": {"r²SCAN+rVV10": [3.965, 3.965, 3.899], "PBEsol": [3.954, 3.954, 3.886], "LDA": [3.913, 3.913, 3.846]}, "angles_deg": {"r²SCAN+rVV10": [90.0, 90.0, 88.1], "PBEsol": [90.0, 90.0, 88.1], "LDA": [90.0, 90.0, 88.1]}, "volume_per_formula_unit_A3": {"r²SCAN+rVV10": 61.26, "PBEsol": 60.73, "LDA": 58.85}, "mean_polar_shift_of_Ti_along_a_b_c_A": {"r²SCAN+rVV10": [-0.099, -0.099, 0.0], "PBEsol": [-0.098, -0.098, 0.0], "LDA": [-0.071, -0.071, 0.0]}, "polarisation_of_the_ions'_shifts_by_formal_charges_uC_per_cm2": {"r²SCAN+rVV10": 19.1, "PBEsol": 19.4, "LDA": 14.5}, "mean_angle_at_the_anions_that_join_octahedra_deg": {"r²SCAN+rVV10": 173.8, "PBEsol": 173.7, "LDA": 175.3}, "as_a_film": {"normal_along_a_b_c": [0.71, 0.71, 0.0], "mean_stress_in_the_plane_GPa": {"r²SCAN+rVV10": -6.9, "PBEsol": -6.7, "LDA": -8.0}, "energy_over_the_stress-free_cell_meV_per_formula_unit": {"r²SCAN+rVV10": 47.2, "PBEsol": 45.7, "LDA": 54.6}}, "what_explains_them_in_r²SCAN+rVV10": {"by_element": {"Ba": {"mean_bond_A": 2.792, "shortest_bond_A": 2.74, "coordination": 11.9, "largest_shift_A": 0.08, "mean_PBEsol_born_charge_along_a_b_c_e": [2.81, 2.81, 2.76]}, "Sr": {"mean_bond_A": 2.752, "shortest_bond_A": 2.693, "coordination": 11.7, "largest_shift_A": 0.12, "mean_PBEsol_born_charge_along_a_b_c_e": [2.61, 2.61, 2.59]}, "Ti": {"mean_bond_A": 1.948, "shortest_bond_A": 1.873, "coordination": 5.6, "largest_shift_A": 0.15, "mean_PBEsol_born_charge_along_a_b_c_e": [6.41, 6.41, 7.12]}, "O": {"largest_shift_A": 0.04, "mean_PBEsol_born_charge_along_a_b_c_e": [-3.06, -3.06, -3.28]}}, "framework's_bonds": {"ideal": 24, "lost": 0, "new": 0}, "valence_edge": {"over_the_mean_potential_at_the_oxygen_cores_eV": 122.14, "elements'_shares": {"O": 0.99}}, "conduction_edge": {"over_the_mean_potential_at_the_oxygen_cores_eV": 124.54, "elements'_shares": {"Ti": 0.93, "O": 0.05}}}, "changes": {"from": "perovskite SrTiO₃ with 3 Ba for Sr in 4 formula units, in the lowest arrangement found, as a (110) film at 0% biaxial strain", "1000 over the static permittivity normal to the film": {"r²SCAN+rVV10": 2.0, "PBEsol": 2.2, "LDA": 1.6, "methods_agree_on_the_sign": "yes"}, "1000 over the mean static permittivity": {"r²SCAN+rVV10": -4.0, "PBEsol": -2.6, "LDA": 2.3, "methods_agree_on_the_sign": "no"}, "the permittivity between fields of ±1 MV/cm normal to the film": {"r²SCAN+rVV10": -6.1, "PBEsol": -9.2, "LDA": 19.0, "methods_agree_on_the_sign": "no"}, "the gap, in eV": {"r²SCAN+rVV10": -0.23, "PBEsol": -0.23, "LDA": -0.16, "HSE06": -0.24, "dielectric-dependent hybrid": -0.29, "methods_agree_on_the_sign": "yes"}}, "r²SCAN+rVV10_structure": {"cell_A": [[4.031, 4.031, 0.0], [3.899, -3.899, 0.0], [0.0, 0.0, -7.797]], "fractional_positions": {"Ba": "0.9943 0.0000 0.5000; 0.4951 0.5000 0.5000; 0.4951 0.5000 0.0000", "Sr": "0.9871 0.0000 0.0000", "Ti": "0.9841 0.5000 0.7524; 0.9841 0.5000 0.2476; 0.4826 0.0000 0.7523; 0.4826 0.0000 0.2477", "O": "0.0067 0.5000 0.5000; 0.0073 0.5000 0.0000; 0.2556 0.2456 0.7540; 0.5058 0.0000 0.5000; 0.2556 0.2456 0.2460; 0.5124 0.0000 0.0000; 0.2556 0.7544 0.7540; 0.2556 0.7544 0.2460; 0.7602 0.2502 0.7541; 0.7602 0.7498 0.7541; 0.7602 0.2502 0.2459; 0.7602 0.7498 0.2459"}}, "notes_on_the_results": {"doubts": ["The dopants have one of several orientations to the film, the same at every strain. In the stress-free cell, PBEsol's permittivity is 57.2 normal to this plane, and 57.2 to 96.9 over the planes that are equivalent without dopants or distortions.", "In the LDA a field of 1 MV/cm seems to switch the cell to another polarisation or form, which may even lie slightly lower, so the permittivity between the fields includes that jump, and may not be reversible.", "In r²SCAN+rVV10, PBEsol and the LDA the cell is polar, so its permittivity may be a frozen ferroelectric's, and far from that at room temperature."]}, "run_times": ["a search with the learned potential PET-MAD, 2 runs (20 atoms): 83 to 95 s each on 16 vCPUs (AMD EPYC).", "PBEsol relaxation in VASP, 7 runs (20 atoms): 146 to 537 s each on 16 vCPUs (AMD EPYC, Intel Xeon).", "PBEsol forces on displaced atoms in VASP, 7 runs (20 atoms): 786 to 1,445 s each on 16 vCPUs (AMD EPYC).", "r²SCAN+rVV10 relaxation in VASP, 2 runs (20 atoms): 1,012 to 1,062 s each on 16 vCPUs (AMD EPYC).", "PBEsol permittivity and Born charges by perturbation theory in VASP, 3 runs (20 atoms): 864 to 1,709 s each on 16 vCPUs (AMD EPYC).", "r²SCAN+rVV10 forces on displaced atoms in VASP, 8 runs (20 atoms): 607 to 1,011 s each on 16 vCPUs (AMD EPYC, Intel Xeon).", "r²SCAN+rVV10 relaxation under constant forces in VASP, 2 runs (20 atoms): 867 to 1,219 s each on 16 vCPUs (AMD EPYC).", "r²SCAN+rVV10 levels on a fine mesh in VASP (20 atoms): 388 s on 16 vCPUs (AMD EPYC).", "PBEsol relaxation under constant forces in VASP, 2 runs (20 atoms): 240 to 243 s each on 16 vCPUs (AMD EPYC).", "PBEsol levels on a fine mesh in VASP, 3 runs (20 atoms): 173 to 246 s each on 16 vCPUs (AMD EPYC).", "LDA relaxation in VASP, 2 runs (20 atoms): 213 to 351 s each on 16 vCPUs (AMD EPYC).", "LDA forces on displaced atoms in VASP, 5 runs (20 atoms): 173 to 752 s each on 16 vCPUs (AMD EPYC).", "LDA permittivity and Born charges by perturbation theory in VASP (20 atoms): 837 s on 16 vCPUs (AMD EPYC).", "LDA relaxation under constant forces in VASP, 2 runs (20 atoms): 225 to 571 s each on 16 vCPUs (AMD EPYC).", "LDA levels on a fine mesh in VASP (20 atoms): 174 s on 16 vCPUs (AMD EPYC).", "HSE06 single point in VASP, 2 runs (20 atoms): 292 to 336 s each on 32 vCPUs (AMD EPYC, Intel Xeon).", "dielectric-dependent hybrid single point in VASP (20 atoms): 234 s on 32 vCPUs (AMD EPYC)."]}